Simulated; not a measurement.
{"step": "CH3CHCHN(CH2)CH2* → CH2CHCHN(CH2)CH2* + H*", "face": "NiSi₂(111)", "about": "Part of a network of reactions for the thermal atomic layer deposition of NiSi2 on itself. The slab was cut from the crystal at rev-vdW-DF2's lattice (a = 5.437 Å), and is 10.9 Å thick, with its lowest 50% of atoms held and Si outermost. In rev-vdW-DF2 it had the lowest surface energy of 18 endings of 9 low-index faces that aren't polar, each in its smallest cell, at chemical potentials midway between those of the film's equilibria with its two neighbouring solids. In rev-vdW-DF2's tests of this slab with Cl, CO and an adatom, a finer k-mesh than the energies' moved an energy of adsorption by up to 0.02 eV (2.5%), a wider cell (where the site was the same) by 0.009 eV (1.1%), and more held layers by 0.01 eV (1.2%), where the percentages are of those energies' mean size.", "method": "Plane-wave PAW DFT in our DFT code. rev-vdW-DF2 made the structures and vibrations, from starts that learned potentials proposed, and r²SCAN+rVV10, optB88-vdW and RPBE are single points on those structures. optB88-vdW is close kin to rev-vdW-DF2, so their agreement shows little, and RPBE has no dispersion, so it binds large fragments too weakly. A star marks what is adsorbed. Each fragment is alone in its cell on a clean face, where a film that grows is crowded and rough. Energies are electronic, with no zero-point energy unless they say so. The slab is Ni36Si72, with its lowest 54 atoms held, in a cell of 1.15 nm² by 27.5 Å, with a dipole correction. Its k-mesh is 2×2 shifted for structures and 3×3 shifted for energies, which are extrapolated from a Gaussian smearing of 0.2 eV. Each energy had a search for lower electronic states. rev-vdW-DF2's also tested for a magnet, and the other methods have spin only where it found one. Wavenumbers are with the slab held still, so by the reduced mass the stretch of a bond to one of its atoms is too low, by up to about half where that atom is much the lighter. Reactants and products are each at their lowest found, and apart, from runs that aren't among those timed here. Atoms count as bonded within 1.22 times the sum of their covalent radii plus 0.1 Å, and hollows of different stacking aren't told apart.", "search": "The learned potential PET-MAD began 18 scans and 40 guesses with the bonds half made, and refined the lowest, which it also tried at 24 other places. Another learned potential climbed from 32 copies of the lowest tops. DFT tried 4 of the lowest paths, and a lower one may exist. Moves between sites and conformers are taken to be faster than the step. One calculator jumped between all these structures, which is the likely cause of any warning on its trajectory's energy.", "known_errors": ["Against 15 barriers of small molecules on Ru, Rh, Ir and NiAl, derived from measurements (three are those of functionals that match molecular beams, one of them RPBE), the mean absolute error was 0.41 eV (46% of the mean size) in rev-vdW-DF2, 0.50 (55%) in r²SCAN+rVV10, 0.35 (39%) in optB88-vdW and 0.16 (18%) in RPBE. On average rev-vdW-DF2 put the 7 from the gas 0.56 eV (77%) too low, the 5 splittings on the surface 0.29 eV (31%) too low and the 3 recombinations 0.28 eV (22%) too high. In rev-vdW-DF2, 29 differences between them of over 0.2 eV (0.87 on average) were 58% off, and 86% had the right sign. So rev-vdW-DF2 missed our pass mark (0.2 eV and 25%, with differences under 50% off and 85% right in sign). RPBE met it. Trends between faces are barely tested. No measured case had a halogen, a precursor or a large ligand, or was on Mo or a silicide.", "A random 162 steps were searched again on PET-MAD alone, about three times as hard and from another seed. In rev-vdW-DF2 its top was over 0.1 eV lower (about 14% of a typical barrier) in 24, and that much higher in 11. Only 10 of the lower ones were converged saddles that lead to the products, and those were at most 0.5 eV lower.", "As a test of the program alone, VASP made r²SCAN+rVV10 single points on the same structures for 1099 steps of smaller fragments without spin. Its barriers differed from our DFT code's by a mean 0.004 eV (0.6% of their mean size), and by at most 0.03."], "outcome": "The top is a saddle that was converged on DFT's forces, with a negative curvature along its mode. DFT relaxations from its two sides gave the structures before and after it. Those could stop at 0.05 eV/Å, so either may be a shelf and no true minimum.", "top_above_the_reactants_eV": {"rev-vdW-DF2": 1.22, "r²SCAN+rVV10": 1.3, "optB88-vdW": 1.2, "RPBE": 1.16, "range": "0.14 eV, 11% of their mean size (0.10 eV without RPBE)"}, "reaction_energy_eV": {"rev-vdW-DF2": 0.62, "r²SCAN+rVV10": 0.58, "optB88-vdW": 0.56, "RPBE": 0.68, "range": "0.12 eV, 20% of their mean size (0.06 eV without RPBE)", "signs": "agree"}, "rates": {"about": "By transition-state theory, at kT/h over the highest in free energy of the top and the two sides, with no tunnelling, diffusion or count of equivalent paths. Where two fragments meet, a constant is per site, and is to be multiplied by both coverages. The adsorbate's atoms vibrate harmonically on a rigid slab, with imaginary modes and those under 50 cm⁻¹ raised to that, which understates the entropy of what is loosely bound.", "°C": [200, 300, 400], "forward": {"rev-vdW-DF2_zero_point_change_to_the_top_eV": -0.17, "rev-vdW-DF2_prefactor_over_the_top_at_300_°C_per_s": "6.3e+12", "log10_rate_constant_per_s": {"rev-vdW-DF2": [1.5, 3.6, 5.0], "r²SCAN+rVV10": [0.7, 2.9, 4.4], "optB88-vdW": [1.8, 3.7, 5.1], "RPBE": [2.2, 4.1, 5.4], "range": [1.5, 1.2, 1.0], "range_without_RPBE": [1.1, 0.8, 0.7]}}, "backward": {"rev-vdW-DF2_zero_point_change_to_the_top_eV": -0.06, "rev-vdW-DF2_prefactor_over_the_top_at_300_°C_per_s": "1.4e+13", "log10_rate_constant_per_s": {"rev-vdW-DF2": [7.3, 8.4, 9.1], "r²SCAN+rVV10": [6.1, 7.4, 8.3], "optB88-vdW": [7.0, 8.1, 8.9], "RPBE": [8.6, 9.5, 10.1], "range": [2.5, 2.1, 1.8], "range_without_RPBE": [1.2, 1.0, 0.8]}}}, "in_rev-vdW-DF2": {"apart": {"CH3CHCHN(CH2)CH2*": "C to 1 Si (×3)", "CH2CHCHN(CH2)CH2*": "C to 1 Si (×3)", "H*": "H to 1 Si"}, "along_the_path": {"before": {"eV_against_the_top_on_the_structures_mesh": -0.95, "parting_C12–H13_Å": 1.1, "bonded": "C to 1 Si (×3)"}, "top": {"eV_against_the_top_on_the_structures_mesh": 0.0, "parting_C12–H13_Å": 1.65, "bonded": "C to 1 Si (×2); H to 1 Si"}, "after": {"eV_against_the_top_on_the_structures_mesh": -0.41, "parting_C12–H13_Å": 3.26, "bonded": "C to 1 Si (×3); H to 1 Si"}}, "at_the_top": {"bonds_to_the_slab_Å": {"C1–Si(s)": [1.98], "C5–Si(s)": [1.99], "H13–Si(s)": [1.62]}, "own_bonds_Å": {"C1–N4": 1.47, "N4–C5": 1.45, "N4–C8": 1.37, "C8–C10": 1.43, "C10–C12": 1.39}, "bader_charge_e": -1.31, "bader_charges_e": {"C1": -0.23, "N4": -1.06, "C5": -0.21, "C8": 0.35, "C10": -0.02, "C12": -0.05}, "work_function_eV": {"clean": 4.74, "with_it": 3.94}, "largest_move_of_a_slab_atom_Å": 0.16, "wavenumbers_cm-1": "594i 62 114 144 193 280 317 354 372 427 429 488 556 578 639 696 716 752 788 802 860 944 986 1038 1057 1133 1152 1169 1223 1228 1321 1378 1388 1394 1437 1474 1561 2944 2977 3003 3042 3057 3070 3073 3142", "structure_Å": "C1 0.00 0.00 1.93; H2 0.77 -0.56 2.49; H3 -0.06 1.02 2.35; N4 -1.29 -0.66 2.13; C5 -2.50 0.11 1.90; H6 -3.32 -0.27 2.51; H7 -2.31 1.16 2.18; C8 -1.31 -2.02 2.29; H9 -0.31 -2.43 2.43; C10 -2.36 -2.89 2.72; H11 -1.99 -3.91 2.82; C12 -3.72 -2.73 2.96; H13 -4.54 -2.96 1.55; H14 -4.24 -3.55 3.44; H15 -4.20 -1.76 3.08; Si(s) 0.60 0.16 0.05; Si(s) -3.07 0.18 0.00; Si(s) -5.03 -3.13 0.01"}}, "run_times": ["a search for a fragment's poses with the learned potential PET-MAD (123 atoms): 761 s on 16 vCPUs (AMD EPYC).", "a search for a step's saddles with the learned potential PET-MAD (123 atoms): 1,825 s on 16 vCPUs (AMD EPYC).", "rev-vdW-DF2 search for a saddle and its ends in our DFT code, with the learned potential PET-MAD choosing the steps, 2 runs (123 atoms): 1,244 to 1,305 s each on 16 vCPUs (AMD EPYC, Intel Xeon).", "rev-vdW-DF2 relaxation of a slab in our DFT code (108 atoms): 33 s on 16 vCPUs (AMD EPYC).", "rev-vdW-DF2 single point on a slab in our DFT code, with a search for lower electronic states, 3 runs (108 to 123 atoms): 26 to 795 s each on 16 vCPUs (AMD EPYC, Intel Xeon).", "r²SCAN+rVV10 single point on a slab in our DFT code, with a search for lower electronic states, 2 runs (108 to 123 atoms): 128 to 233 s each on 16 vCPUs (AMD EPYC).", "optB88-vdW single point on a slab in our DFT code, with a search for lower electronic states, 2 runs (108 to 123 atoms): 47 to 55 s each on 16 vCPUs (AMD EPYC).", "RPBE single point on a slab in our DFT code, with a search for lower electronic states, 2 runs (108 to 123 atoms): 42 to 45 s each on 16 vCPUs (AMD EPYC).", "searches for saddles and their ends with a learned potential, and not DFT (123 atoms): 17 s on one shared H100.", "rev-vdW-DF2 force constants of an adsorbate by finite differences in our DFT code, 3 runs (123 atoms): 507 to 975 s each on 16 vCPUs (AMD EPYC, Intel Xeon)."]}